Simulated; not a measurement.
{"formula": "FePd3Al4", "space_group": "P4/mmm", "property": "plasma frequency and Fermi velocity", "method": {"name": "r²SCAN", "program": "The DFT code and BoltzTraP2 26.3.1", "known_error": "In our tests on 28 metals, its plasma frequencies missed the measured ones by 13% in the median and were mostly too high, most of all in the magnets Fe and FeSn, at 1.7 and 2.6 times the measured."}, "notes": ["BoltzTraP2 interpolated the bands from 243 irreducible k-points. The sums over the Fermi surface are at 300 K, without spin–orbit coupling. The plasma frequency is Drude's, unscreened. All electrons are taken to have one mean free path λ, which isn't calculated. Correlations that make electrons heavier are left out.", "These are the figures of the magnetic order that is given, and can change much with that order.", "The remaining notes are on the crystal's structure and ground state.", "r²SCAN puts the magnetic metals Cr, Fe and Co too low in energy beside many of their compounds, so one that has been made can seem unstable, most of all where that element is among its competing phases.", "r²SCAN can give a metal moments that are too large, or that the real one lacks, and can choose the wrong order."], "structure": {"cell": {"a": 2.983, "c": 12.272}, "sites": [["Fe", "1a", 0, 0, 0], ["Pd", "1b", 0, 0, 0.5], ["Pd", "2g", 0, 0, 0.2434], ["Al", "2h", 0.5, 0.5, 0.1102], ["Al", "2h", 0.5, 0.5, 0.3716]], "relaxed_in": "r²SCAN", "starting_structure": "a calculated one from the Alexandria database"}, "values": {"plasma_frequency_eV": 5.0, "rms_fermi_velocity_1e5_m_per_s": 6.28, "resistivity_times_mean_free_path_1e-16_ohm_m2": 12.8, "lowest_plasma_frequency_eV": 3.08, "highest_plasma_frequency_eV": 5.73, "resistivity_times_mean_free_path_along_best_axis_1e-16_ohm_m2": 9.89, "resistivity_times_mean_free_path_along_worst_axis_1e-16_ohm_m2": 30.4}, "ground_state": {"method": "r²SCAN", "program": "dft", "energy_above_hull_meV_per_atom": 36, "magnetic_order": "antiferromagnetic"}, "notes_on_the_results": {"notes": ["The plasma frequency is 5.73 eV in the ab plane and 3.08 along c, with a root mean square of 5.00. On their own k-mesh, these sums have 0.33 states per eV and atom at the Fermi level.", "The resistivity times λ is 9.89 × 10⁻¹⁶ Ω m² in the ab plane and 30.4 along c, with a harmonic mean of 12.8."]}, "run_times": {"this_property": ["r²SCAN single point with band energies, 5 runs (16 atoms, 392 k-points, spin-polarised): from 16 s (bands at 45 k-points) to 56 s (bands at 320 k-points) on 16 vCPUs (AMD EPYC), summing to 2.8 min.", "BoltzTraP2, band interpolation and Boltzmann transport, 3 runs (16 atoms, 20 bands): from 11 s (45 irreducible k-points) to 15 s (243 irreducible k-points) on 4 vCPUs (AMD EPYC), summing to 39 s.", "Together these used 47 vCPU-minutes."]}}